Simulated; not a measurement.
{"title": "O in place of As, by its depth in GaAs(001)-β2(2×4)", "sort": "surface segregation", "process": "epitaxy on GaAs from the vapour, or its doping, pretreatment or contamination", "equation": "O (deep) + As (shallow) → O (shallow) + As (deep)", "surface": "GaAs(001)-β2(2×4): two As dimers on top and one in a trench. It is clean.", "series": [{"series": "surface segregation, as the dopant changes (its sublattice: anion sites; crystal: GaAs; face: (001)-β2(2×4); cover: none)", "what_changes": "the dopant", "here": "O"}, {"series": "surface segregation, as the face changes (dopant: O; its sublattice: anion sites; crystal: GaAs; cover: none)", "what_changes": "the face", "here": "(001)-β2(2×4)"}], "method": {"slab": "The slab has 11 atomic layers, and was built at the bulk's r²SCAN+rVV10 lattice constants. Its lowest two layers are held, as is the underside's ending of H on three dangling bonds in four. The top's reconstruction and cover were chosen, and weren't tested against others. The dopant was relaxed from the lattice's sites, and from those with four neighbours in the lattice also with one bond stretched. No other form, such as an interstitial, was searched for. For this record DFT relaxed all but the 56 held atoms of the slab's 188 (Ga₇₆As₈₇H₂₄O), in a periodic cell of 15.97 by 15.97 Å at 90° (2.55 nm²) that is 27.5 Å high.", "dft": "Plane-wave PAW DFT in our DFT code, with a cutoff of 540 eV (around which the plane waves fade out), the single k-point (0.25, 0.25), Gaussian smearing of 0.02 eV and a dipole correction. Structures were converged on r²SCAN+rVV10's own forces, to 0.03 eV/Å unless a doubt says otherwise, by our optimiser, in which a learned potential only chooses the next point. Each energy is then a single point with a search for lower electronic states, magnetic ones included. The values in HSE06-D3(BJ), rev-vdW-DF2 and RPBE are such single points on r²SCAN+rVV10's structures, and not those methods' own minima or saddles. RPBE has no dispersion term, so can put a state that dispersion binds, as it does a large adsorbed molecule, far too high.", "search": "Each slab was relaxed by DFT from the built lattice, with no search for rebuilt forms, so a lower form may exist.", "warnings": "The optimiser's points go through the program's interface for dynamics, which can warn of a trajectory's energy whenever the search jumps to an unrelated structure. A real change of electronic state at a given structure shows against its single point, and is then listed as a doubt."}, "known_errors": ["This sort of step missed our check against measurements. Against 6 measured segregation enthalpies on Si(001) and Ge(001), r²SCAN+rVV10 was off by 0.29 eV on average (53% of their mean size), and too low in 4. On the same structures the error was 0.30 eV (53%) in HSE06-D3(BJ), 0.26 eV (47%) in rev-vdW-DF2, 0.28 eV (51%) in RPBE. Of 9 differences over 0.3 eV between those cases, r²SCAN+rVV10 had the right sign in 8, and was off by 0.39 eV (72%) on average. The references are all one laboratory's, from growth that may not have reached equilibrium, and no compound was checked.", "On our structures, mostly of non-metals, VASP's single points repeated 133 of r²SCAN+rVV10's barriers to 0.008 eV on average (1% of their mean size), and 159 reaction energies to 0.012 eV (1%). A finer k-mesh moved such values by under 0.01 eV on average (under 1%), and by 0.17 eV at most.", "Segregation energies can depend more on the k-mesh than that average, where the dopant gives a carrier. A dopant can also give its carrier to the surface's own states, and its energy then needn't have levelled off by the deep reference's layer.", "Energies are electronic ones, extrapolated to no smearing, with no zero-point, thermal or entropy terms and no spin–orbit coupling. They hold for this slab and coverage, and the slab's size wasn't varied for this case."], "doubts": ["Some of these results are doubtful; see the notes after them."], "values": [{"quantity": "segregation energy to the top atomic layer", "definition": "The neutral slab's energy with the O atom there, less that with it in the seventh atomic layer, so it's negative where the shallower site is favoured. There is one O atom to 255 Å² of the face, so neither state is the dilute bulk's. Where a layer has several such sites, the lowest counts.", "eV": {"r²SCAN+rVV10": -0.49, "HSE06-D3(BJ)": -0.7, "rev-vdW-DF2": -0.33, "RPBE": -0.21}, "agreement": "The slab's 3 methods with dispersion agree on the sign, and span 0.37 eV, or 76% of r²SCAN+rVV10's value. RPBE, without dispersion, has the same sign as r²SCAN+rVV10."}, {"quantity": "segregation energy to the third atomic layer (a fourfold site)", "definition": "As for the value before, at this site.", "eV": {"r²SCAN+rVV10": -0.54, "HSE06-D3(BJ)": -0.61, "rev-vdW-DF2": -0.48, "RPBE": -0.52}, "agreement": "The slab's 3 methods with dispersion agree on the sign, and span 0.13 eV, or 24% of r²SCAN+rVV10's value. RPBE, without dispersion, has the same sign as r²SCAN+rVV10."}, {"quantity": "segregation energy to the third atomic layer (a threefold site next to one anion)", "definition": "As for the value before, at this site.", "eV": {"r²SCAN+rVV10": -1.25, "HSE06-D3(BJ)": -1.44, "rev-vdW-DF2": -0.82, "RPBE": -0.95}, "agreement": "The slab's 3 methods with dispersion agree on the sign, and span 0.62 eV, or 50% of r²SCAN+rVV10's value. RPBE, without dispersion, has the same sign as r²SCAN+rVV10."}, {"quantity": "segregation energy to the fifth atomic layer", "definition": "As for the value before, at this site.", "eV": {"r²SCAN+rVV10": -0.31, "HSE06-D3(BJ)": -0.33, "rev-vdW-DF2": -0.29, "RPBE": -0.3}, "agreement": "The slab's 3 methods with dispersion agree on the sign, and span 0.04 eV, or 13% of r²SCAN+rVV10's value. RPBE, without dispersion, has the same sign as r²SCAN+rVV10."}], "states": {"about": "All of these are r²SCAN+rVV10's, unless a key names another method. An atom's number is its place in the cell, and a bonded neighbour is any atom within about 1.3 times the sum of the covalent radii, which at a saddle can be a mere contact. Bader's charges are left out where their basins were doubtful, and on a slab with covalent bonds between like atoms, where their signs can mislead. Löwdin's are on another scale, and are too positive by the electrons that their orbitals miss, as their mean shows. Atoms' moments are Hirshfeld's. A slab's gap and edges are those of the whole thin slab at its k-points, surface states and underside included, so they aren't the material's own. Those points omit Γ, so they can overstate even the slab's gap, and serve only to compare states. The dipole is the whole cell's, and is positive where its positive end is on top.", "each": [{"state": "O in the top atomic layer", "formula": "Ga₇₆As₈₇H₂₄O", "forms_relaxed_by_dft": 2, "bonded_neighbours_Å": {"O4": "As6 1.92, Ga13 1.99, Ga14 2.00"}, "loewdin_charges_e": {"O4": -0.65, "mean of all atoms": 0.03}, "moments_muB": {"cell": 1.0, "Ga14": 0.48, "As27": 0.12}, "gap_eV": {"r²SCAN+rVV10": 0.86, "HSE06-D3(BJ)": 1.18}, "band_edges_from_the_vacuum_eV": {"r²SCAN+rVV10": {"highest_filled": -4.98, "lowest_empty": -4.12}, "HSE06-D3(BJ)": {"highest_filled": -5.09, "lowest_empty": -3.92}}, "dipole_e_Å": -0.69, "positions_Å": "O4 7.85 6.95 20.31; As6 7.91 8.73 21.04; Ga13 6.12 6.31 19.59; Ga14 9.64 6.20 19.82"}, {"state": "O in the third atomic layer (a fourfold site)", "formula": "Ga₇₆As₈₇H₂₄O", "forms_relaxed_by_dft": 8, "bonded_neighbours_Å": {"O31": "Ga17 1.91, Ga47 1.94, Ga14 2.07"}, "loewdin_charges_e": {"O31": -0.68, "mean of all atoms": 0.03}, "moments_muB": {"cell": 1.0, "Ga14": 0.36, "As4": 0.14}, "gap_eV": {"r²SCAN+rVV10": 0.65, "HSE06-D3(BJ)": 0.92}, "band_edges_from_the_vacuum_eV": {"r²SCAN+rVV10": {"highest_filled": -4.97, "lowest_empty": -4.32}, "HSE06-D3(BJ)": {"highest_filled": -5.04, "lowest_empty": -4.12}}, "dipole_e_Å": -0.98, "positions_Å": "Ga14 9.84 6.56 19.27; Ga17 9.34 9.69 19.17; O31 9.57 8.18 18.01; Ga47 8.09 8.03 16.77"}, {"state": "O in the third atomic layer (a threefold site next to one anion)", "formula": "Ga₇₆As₈₇H₂₄O", "forms_relaxed_by_dft": 2, "bonded_neighbours_Å": {"O32": "Ga48 1.81, Ga45 1.81"}, "loewdin_charges_e": {"O32": -0.73, "mean of all atoms": 0.03}, "moments_muB": {"cell": 1.0, "As36": 0.77}, "gap_eV": {"r²SCAN+rVV10": 0.92, "HSE06-D3(BJ)": 1.43}, "band_edges_from_the_vacuum_eV": {"r²SCAN+rVV10": {"highest_filled": -5.38, "lowest_empty": -4.46}, "HSE06-D3(BJ)": {"highest_filled": -5.58, "lowest_empty": -4.15}}, "dipole_e_Å": -0.84, "positions_Å": "O32 14.06 8.00 17.60; Ga45 15.66 7.98 16.77; Ga48 12.45 7.98 16.77"}, {"state": "O in the fifth atomic layer", "formula": "Ga₇₆As₈₇H₂₄O", "forms_relaxed_by_dft": 8, "bonded_neighbours_Å": {"O64": "Ga48 1.96, Ga79 1.98, Ga80 1.98"}, "loewdin_charges_e": {"O64": -0.67, "mean of all atoms": 0.03}, "moments_muB": {"cell": 1.0, "Ga52": 0.3, "As36": 0.12}, "gap_eV": {"r²SCAN+rVV10": 0.54, "HSE06-D3(BJ)": 0.79}, "band_edges_from_the_vacuum_eV": {"r²SCAN+rVV10": {"highest_filled": -4.7, "lowest_empty": -4.17}, "HSE06-D3(BJ)": {"highest_filled": -4.73, "lowest_empty": -3.95}}, "dipole_e_Å": -0.88, "positions_Å": "Ga48 12.25 8.34 16.45; O64 12.11 9.61 14.96; Ga79 10.36 9.95 14.11; Ga80 13.84 9.93 14.04"}, {"state": "O in the seventh atomic layer", "formula": "Ga₇₆As₈₇H₂₄O", "forms_relaxed_by_dft": 12, "bonded_neighbours_Å": {"O91": "Ga71 1.98, Ga107 1.98, Ga108 2.00"}, "loewdin_charges_e": {"O91": -0.67, "mean of all atoms": 0.03}, "moments_muB": {"cell": 1.0, "Ga75": 0.35}, "gap_eV": {"r²SCAN+rVV10": 0.6, "HSE06-D3(BJ)": 0.87}, "band_edges_from_the_vacuum_eV": {"r²SCAN+rVV10": {"highest_filled": -4.77, "lowest_empty": -4.17}, "HSE06-D3(BJ)": {"highest_filled": -4.81, "lowest_empty": -3.94}}, "dipole_e_Å": -0.88, "positions_Å": "Ga71 10.04 2.25 13.68; O91 10.05 3.58 12.22; Ga107 8.34 3.91 11.30; Ga108 11.77 3.94 11.27"}]}, "notes_on_the_results": {"doubts": ["The slab is bonded otherwise in the state “O in the top atomic layer” than in “O in the seventh atomic layer” (Ga75–As91 formed), so the energy between them includes that rebuilding.", "The slab is bonded otherwise in the state “O in the third atomic layer (a fourfold site)” than in “O in the seventh atomic layer” (Ga75–As91 formed, and O31–Ga48 parted), so the energy between them includes that rebuilding.", "The slab is bonded otherwise in the state “O in the third atomic layer (a threefold site next to one anion)” than in “O in the seventh atomic layer” (Ga75–As91 formed, and O32–As36 parted), so the energy between them includes that rebuilding.", "The slab is bonded otherwise in the state “O in the fifth atomic layer” than in “O in the seventh atomic layer” (Ga75–As91 formed, and Ga52–O64 parted), so the energy between them includes that rebuilding.", "In the state “O in the third atomic layer (a fourfold site)”, O31–Ga48 has opened to 3.14 Å, so the dopant doesn't have all of that site's bonds.", "In the state “O in the third atomic layer (a threefold site next to one anion)”, O32–As36 has opened to 4.21 Å, so the dopant doesn't have all of that site's bonds.", "In the state “O in the fifth atomic layer”, Ga52–O64 has opened to 2.97 Å, so the dopant doesn't have all of that site's bonds.", "In the state “O in the seventh atomic layer”, Ga75–O91 has opened to 3.03 Å, so the dopant doesn't have all of that site's bonds."]}, "run_times": ["r²SCAN+rVV10 relaxation in our DFT code, with the learned potential PET-MAD choosing the steps, 32 runs (188 atoms): 1,582 to 7,846 s each on 32 vCPUs (AMD EPYC, Intel Xeon).", "r²SCAN+rVV10 single point in our DFT code, with a search for lower electronic states, 32 runs (188 atoms): 270 to 2,031 s each on 32 vCPUs (AMD EPYC, Intel Xeon).", "rev-vdW-DF2 single point in our DFT code, with a search for lower electronic states, 5 runs (188 atoms): 214 to 404 s each on 32 vCPUs (AMD EPYC).", "RPBE single point in our DFT code, with a search for lower electronic states, 5 runs (188 atoms): 223 to 465 s each on 32 vCPUs (AMD EPYC, Intel Xeon).", "HSE06-D3(BJ) single point in our DFT code, with a search for lower electronic states, 5 runs (188 atoms): 63 to 69 s each on one H100."]}